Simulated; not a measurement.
{"property": "XPS core-level shifts at a defect", "host": "hexagonal La₂O₃", "formula": "La2O3", "space_group": "P-3m1", "defect": "Zr on a site of La next to a vacancy of La", "symbol": "Zr_La–v_La(-2)", "charge": -2, "series": ["Core-level shifts of Zr in hexagonal La₂O₃", "Core-level shifts of the host's atoms around a guest on a site of La next to a vacancy of La in hexagonal La₂O₃"], "method": "Every value is calculated by DFT, and not measured, in the plane-wave PAW program VASP 6.6.1. The cell has 120 sites, on a lattice from r²SCAN in our DFT code, with one mean-value k-point, a cutoff of 410 eV and the PAW files La, O and Zr_sv. The start is the lowest state of this charge in an earlier search of many sites, shapes and spins, in r²SCAN and HSE06. Its relaxation is in the meta-GGA r²SCAN, as a closed shell. That state's bonds, charges and core levels are used to choose at most three atoms, within 5.5 Å of the defect. On that structure, r²SCAN, the screened hybrid HSE06 and the GGA PBEsol give each one's binding energy as the difference of two total energies (ΔSCF), without and with a whole core hole. Its electron leaves the cell, the valence electrons relax, and the atoms and the other core electrons are held. The hole has no spin, and there is no spin–orbit coupling. Such an energy holds a constant of the PAW file, so only its shift is given, from a reference in the same supercell. Our own code aligns each cell with the perfect one by its far atoms' core levels, and takes out the potential of a charged defect's images, as Kumagai and Oba's point charges (Phys. Rev. B 89, 195205) in the crystal's calculated static permittivity. Bader charges are from critic2, with the smooth valence density summed in the whole density's basins, so they can differ from all-electron ones. The warm-ups start from neutral atoms' density, which in a charged cell draws a harmless warning from VASP's mixer (BRMIX).", "definitions": "A positive shift is to a higher binding energy. It's that between two peaks of one sample, with one Fermi level, in the limit of few defects. A defect that moves the Fermi level also moves all the peaks together, which isn't counted. A charged defect's own potential is counted, with no screening by free carriers or by a nearby defect of the other sign. The initial-state part is from the Kohn–Sham core level in the ground state, and the screening part is the rest, which is negative where the electrons screen the hole better than at the reference. The final state is the one that an SCF with a closed shell reached, and there are no satellites, widths or intensities. Few atoms lie beside a dilute defect, so a shift doesn't show that its peak could be seen. A small v is a vacancy.", "lab_check": "This method missed its lab check, whose mark was a mean miss of 25%. On 36 shifts of a host's atom with one or two known bonds changed, r²SCAN's mean miss was 0.63 eV, or 56% of the measured shifts' mean size (59% in HSE06 and 52% in PBEsol). Of the 34 that were measured at 0.3 eV or more, it gave 33 the right sign and 1 almost no shift, but it gave the smaller shift of Si–H in silicon the wrong sign. All are lines of O, C, Si, Ge or As, so no metal's line was checked, and none was measured at a lone defect in a bulk crystal. They are of the same bond at a surface, at an interface or in a film, where its strain, screening and charge differ. Our shift was too large in 13 of the 14 where our defect was charged (mostly O–H), and too small in 15 of the 22 where it was neutral. On 6 shifts between two forms of a guest, mostly in heavily doped or implanted samples, r²SCAN's mean miss was 2.55 eV (89%), with every sign right. Most of that miss is from two shifts in SiO₂ between forms of opposite charge, which it made about 2.5 times too large.", "known_error": "In our tests in r²SCAN, a cell about twice as large moved 35 shifts at 16 charged defects by a mean 0.02 eV (1.5% of their mean size) and at most 0.08, and 12 shifts at 6 neutral ones by a mean 0.04 eV (6%) and at most 0.15, at a deep defect in silicon. A cutoff of 600 eV with harder PAW files for the light elements moved 20 shifts by a mean 0.01 eV (0.7%). Like atoms' core levels in the perfect cells differ by up to 0.04 eV, and mostly by under 0.01, so a shift of under 0.1 eV means little. Searching 61 defects again, with three times the random moves, found a lower state at 7 of their 183 stable charges (4%).", "lines": [{"line": "Zr 3d", "atom": "Zr1", "which": "the defect's own Zr", "neighbours_in_r²SCAN": "5 O at 2.00 to 2.17 Å", "Bader_charge_in_r²SCAN_e": 2.53, "against": "the line of Zr_La(+1) in the same crystal", "shift_eV": {"r²SCAN": -0.59, "HSE06": -0.6, "PBEsol": -0.57}, "agreement_between_methods": "The three methods agree on the sign. They span 0.03 eV, or 5% of their mean size.", "parts_in_r²SCAN_eV": {"initial_state": -0.67, "screening": 0.08}, "alignment_and_images_included_in_r²SCAN_eV": -0.48, "reference_sites_in_r²SCAN": [{"neighbours": "6 O at 2.06 to 2.24 Å", "Bader_charge_e": 2.58}], "shift_in_r²SCAN_in_a_cell_of_240_sites_eV": -0.6}, {"line": "O 1s", "atom": "O4", "which": "the O whose bonds the defect changes most, or one of several such, which is on or near a site of its own, 2.1 Å from the nearest part of the defect", "neighbours_in_r²SCAN": "1 Zr at 2.08 Å and 3 La at 2.48 to 2.92 Å", "Bader_charge_in_r²SCAN_e": -1.39, "against": "the line of O on the same kind of site in the perfect crystal", "shift_eV": {"r²SCAN": -0.04, "HSE06": -0.05, "PBEsol": -0.09}, "shift_from_the_mean_line_of_all_its_sites_eV": {"r²SCAN": -0.31, "HSE06": -0.31, "PBEsol": -0.34}, "agreement_between_methods": "The three methods agree that it's within 0.1 eV of zero. They span 0.05 eV.", "parts_in_r²SCAN_eV": {"initial_state": -0.23, "screening": 0.19}, "alignment_and_images_included_in_r²SCAN_eV": -0.44, "reference_sites_in_r²SCAN": [{"is_this_atom's": true, "share": 0.33, "neighbours": "6 La at 2.73 Å", "Bader_charge_e": -1.44, "shift_from_the_mean_eV": -0.26}, {"share": 0.67, "neighbours": "4 La at 2.37 to 2.45 Å", "Bader_charge_e": -1.36, "shift_from_the_mean_eV": 0.13}], "shift_in_r²SCAN_in_a_cell_of_240_sites_eV": -0.06}, {"line": "O 1s", "atom": "O7", "which": "of the O at and around the defect, the one with the largest initial-state shift, which is on or near a site of its own, 2.5 Å from the nearest part of the defect", "neighbours_in_r²SCAN": "3 La at 2.29 to 2.33 Å", "Bader_charge_in_r²SCAN_e": -1.33, "against": "the line of O on the same kind of site in the perfect crystal", "shift_eV": {"r²SCAN": -0.59, "HSE06": -0.64, "PBEsol": -0.6}, "shift_from_the_mean_line_of_all_its_sites_eV": {"r²SCAN": -0.46, "HSE06": -0.51, "PBEsol": -0.47}, "agreement_between_methods": "The three methods agree on the sign. They span 0.05 eV, or 8% of their mean size.", "parts_in_r²SCAN_eV": {"initial_state": -0.55, "screening": -0.04}, "alignment_and_images_included_in_r²SCAN_eV": -0.42, "reference_sites_in_r²SCAN": [{"share": 0.33, "neighbours": "6 La at 2.73 Å", "Bader_charge_e": -1.44, "shift_from_the_mean_eV": -0.26}, {"is_this_atom's": true, "share": 0.67, "neighbours": "4 La at 2.37 to 2.45 Å", "Bader_charge_e": -1.36, "shift_from_the_mean_eV": 0.13}], "shift_in_r²SCAN_in_a_cell_of_240_sites_eV": -0.62}], "structure_in_r²SCAN": {"shape": "One Zr lies 0.32 Å from a 7-fold site of La, with 5 O at 2.00 to 2.17 Å. A 7-fold site of La is empty, 3.86 Å from the Zr. Of the host's other atoms, these have drawn together: O–La from 3.68 to 2.69 Å.", "largest_force_eV_per_Å": 0.03, "triplet_above_the_closed_shell_at_this_structure_and_k_point_eV": 4.29, "nearest_and_most_shifted_atoms": {"columns": "atom, x, y and z (Å from the defect's middle), Bader charge (e), and initial-state shift (eV; La 3d, O 1s and Zr 3d) from its own site in the perfect crystal, or for one of the defect's own atoms from its reference", "rows": ["Zr1 0.919 1.689 -0.146 +2.53 -0.67", "O2 1.233 -0.239 -0.590 -1.32 -0.12", "O3 2.708 2.705 -0.330 -1.38 +0.20", "O4 -0.268 1.155 1.477 -1.39 -0.23", "O5 -0.741 2.870 -0.609 -1.37 +0.04", "O6 0.982 1.763 -2.311 -1.37 +0.06", "O7 -0.929 -4.055 -0.609 -1.33 -0.55", "O8 -3.016 -0.401 -0.552 -1.34 -0.48", "O9 1.333 -2.903 1.731 -1.42 -0.45", "O10 -3.163 -2.905 1.819 -1.42 -0.39", "O11 0.974 4.265 1.700 -1.43 -0.28", "O12 3.163 0.473 1.777 -1.43 -0.25", "O13 -0.933 -1.625 -3.174 -1.37 -0.46", "O14 -0.921 -1.543 3.668 -1.38 -0.16", "La15 1.094 -0.508 -2.978 +2.08 -0.09", "La16 -0.918 -3.835 3.034 +2.10 +0.12", "La17 -0.924 2.969 -3.066 +2.08 -0.39", "La18 3.004 -3.931 3.160 +2.07 -0.44", "La19 -4.846 -3.996 3.174 +2.07 -0.40"]}, "references": {"Zr_La(+1)": "One Zr lies on a 7-fold site of La, with 6 O at 2.06 to 2.24 Å."}, "primitive_cell_Å": ["3.9352 0.0000 0.0000", "-1.9676 3.4080 0.0000", "0.0000 0.0000 6.1270"], "supercell_matrix": [[2, 4, 0], [2, -2, 0], [-1, -2, -2]], "nearest_image_Å": 13.6}, "run_times": ["r²SCAN relaxation in VASP, with core levels and a triplet's single point, 2 runs (119 to 120 atoms): 3,550 to 4,998 s each on 16 vCPUs (AMD EPYC, Intel Xeon).", "r²SCAN relaxation of the perfect cell in VASP, with core levels (120 atoms): 1,021 s on 16 vCPUs (AMD EPYC).", "r²SCAN single point in VASP, and its Bader charges in critic2, 3 runs (119 to 120 atoms): 481 to 2,693 s each on 16 vCPUs (AMD EPYC, Intel Xeon).", "r²SCAN single points without a core hole and with each, in VASP, from a semilocal warm-up, 3 runs (119 to 120 atoms): 2,306 to 3,033 s each on 16 vCPUs (AMD EPYC, Intel Xeon).", "HSE06 single point without a core hole, in VASP, from a semilocal warm-up, 3 runs (119 to 120 atoms): 1,163 to 1,659 s each on 16 vCPUs (AMD EPYC, Intel Xeon).", "HSE06 single point with a core hole, in VASP, from a semilocal warm-up, 6 runs (119 to 120 atoms): 1,027 to 1,683 s each on 16 vCPUs (AMD EPYC, Intel Xeon).", "PBEsol single points without a core hole and with each, in VASP, from a semilocal warm-up, 3 runs (119 to 120 atoms): 351 to 1,059 s each on 16 vCPUs (AMD EPYC, Intel Xeon).", "PBEsol single point without a core hole, in VASP, from a semilocal warm-up (120 atoms): 292 s on 16 vCPUs (AMD EPYC).", "r²SCAN relaxation in VASP, with core levels and a triplet's single point, 2 runs (239 to 240 atoms): 7,219 to 25,535 s each on 32 vCPUs (AMD EPYC, Intel Xeon).", "r²SCAN relaxation of the perfect cell in VASP, with core levels (240 atoms): 33,244 s on 32 vCPUs (AMD EPYC).", "r²SCAN single points without a core hole and with each, in VASP, from a semilocal warm-up, 3 runs (239 to 240 atoms): 5,930 to 15,412 s each on 32 vCPUs (Intel Xeon)."]}